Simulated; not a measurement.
{"formula": "YCo3O6", "space_group": "C2/m", "property": "relaxed structure and formation energy", "method": {"name": "r²SCAN", "program": "dft", "known_error": "On oxides and halides in our tests, it missed measured formation enthalpies by 0.07 eV per atom and volumes by 1% on average. Its competing phases and elements may have used any of our builds. Put on one zero, their energies agreed within 0.13 meV per atom in nine of ten, but about one magnetic run in fifty ended in another state."}, "notes": ["A learned potential took the relaxation's first steps, and DFT finished it. No distortion of lower symmetry was looked for, except any that an order of spins or orbitals brings, so the crystal may be unstable against one.", "In our tests the cohesive energies of 22 transition metals missed by 0.4 eV per atom on average, and a compound carries its elements' errors in proportion.", "A label such as Co1 counts that element's sites, in the structure's order.", "Our list of phases has no other structure of this formula, so none was compared.", "The gap in r²SCAN is typically 20 to 30% too narrow, by our tests."], "structure": {"cell": {"a": 4.881, "b": 8.448, "c": 5.452, "beta": 107.28}, "sites": [["Y", "2a", 0, 0, 0], ["Co", "2d", 0, 0.5, 0.5], ["Co", "4h", 0, 0.1682, 0.5], ["O", "4i", 0.2277, 0, 0.6907], ["O", "8j", 0.2319, 0.3345, 0.6928]], "relaxed_in": "r²SCAN", "before_relaxation": {"source": "a guess, made by putting other elements into another crystal's structure, and relaxing or resizing it with learned potentials", "space_group": "C2/m", "cell": {"a": 4.876, "b": 8.443, "c": 5.47, "beta": 107.26}, "sites": [["Y", "2a", 0, 0, 0], ["Co", "2d", 0, 0.5, 0.5], ["Co", "4h", 0, 0.1687, 0.5], ["O", "4i", 0.2269, 0, 0.6911], ["O", "8j", 0.2326, 0.3348, 0.6933]]}}, "values": {"formation_energy_eV_per_atom": -1.964, "energy_above_hull_meV_per_atom": 10, "cohesive_energy_eV_per_atom": 5.5, "band_gap_eV": 1.87, "gap_is_direct": false, "least_direct_gap_eV": 1.92, "density_g_per_cm3": 5.6, "volume_Å3_per_atom": 10.73, "magnetic_order": "none", "dimensions_of_bonding": 3, "is_polar": false, "nearest_neighbours_Å": {"Co–O": 1.91, "Y–O": 2.27}, "neighbours": {"Y": "6 O (4 at 2.27 and 2 at 2.28 Å) [YO₆ octahedron, angles 76 to 104°]", "Co1": "6 O (4 at 1.91 and 2 at 1.92 Å) [CoO₆ octahedron, angles 85 to 95°]", "Co2": "6 O at 1.91 Å [CoO₆ octahedron, angles 84 to 96°]", "O1": "3 Co (2 at 1.91 and 1 at 1.92 Å) and 1 Y at 2.28 Å", "O2": "3 Co at 1.91 Å and 1 Y at 2.27 Å"}, "shortest_distances_of_other_pairs_Å": {"Co–Co": 2.8, "Y–Co": 3.07}, "lowest_mixture_of_other_formulas": [{"formula": "Co2O3", "space_group": "R-3c", "share_of_atoms": 0.5, "formation_energy_eV_per_atom": -1.325, "structure_is_by_analogy": true}, {"formula": "YCoO3", "space_group": "P2_1/m", "share_of_atoms": 0.5, "formation_energy_eV_per_atom": -2.623, "structure_is_from": "our own calculations"}], "energy_above_that_mixture_meV_per_atom": 10}, "notes_on_the_results": {"notes": ["The hull is built from a list of measured and predicted phases of these elements, in the same method. Most of those were relaxed by a learned potential and then loosely by DFT, which in a few left the potential's cell as it was. Where a further search of such a phase's structure and magnetic order ended lower and lowers the hull, that result counts.", "Through its 6 O, Y shares edges with 6 Co, and corners with 6 Co. Through its 6 O, each Co shares edges with 2 Y and 6 Co, and corners with 2 Y.", "The formation energy is relative to hcp Y (ferromagnetic in r²SCAN, unlike the real metal; the moments lower that metal by about 40 meV per Y atom), ferromagnetic fcc Co (lower in r²SCAN than its usual form) and O₂ molecules.", "The relaxed crystal is itself among the listed phases, one built by analogy with a form of NaCo₃O₆.", "This is the lowest state found from six collinear starts. With the two compared states relaxed and with the full k-points, this state lies 916 meV per magnetic atom below parallel spins. The atoms that count as magnetic here are 2/3 of the Co.", "The band gap is indirect, from a point near k = (0.17, 0.54, 0.36) to a point near k = (0.5, 0, −0.44). The least direct gap lies at a point near k = (0.46, 0, −0.49). Here k is in the reciprocal axes of the conventional cell."]}, "run_times": {"relaxation_and_ground_state": ["The learned potential PET-OMat, first guess at the structure, which DFT may not use (10 atoms): 10 s on 4 vCPUs (Intel Xeon).", "r²SCAN single point, 8 runs (10 atoms): from 5 s (63 k-points, light settings) to 48 s (180 k-points, spin-polarised, light settings) on 4 vCPUs (Intel Xeon), summing to 3.0 min.", "r²SCAN single point, 3 runs (spin-polarised): from 16 s (20 atoms, 80 k-points, light settings) to 34 s (20 atoms, 96 k-points, light settings) on 16 vCPUs (Intel Xeon), summing to 78 s.", "r²SCAN relaxation (10 atoms, 100 k-points, 6 steps): 7 s on 4 vCPUs (Intel Xeon).", "r²SCAN relaxation, 2 runs (10 atoms, spin-polarised, 10 steps): 82 s (360 k-points) and 88 s (180 k-points) on 16 vCPUs (Intel Xeon).", "r²SCAN single point with band energies, 3 runs (10 atoms, 100 k-points): from 13 s (bands at 65 k-points) to 17 s (bands at 89 k-points) on 4 vCPUs (Intel Xeon), summing to 46 s.", "Together these used 82 vCPU-minutes."]}}